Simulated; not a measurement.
{"formula": "CuInVO5", "space_group": "P2_1/c", "property": "refractive index and optical absorption", "method": {"name": "r²SCAN by independent particles, moved to HSE06's gap, without excitons, local fields, phonons or spin–orbit coupling", "program": "dft", "known_error": "We have no test on magnets, and in our tests on 54 other crystals with direct gaps over 1.2 eV, it missed the refractive index measured below the gap by 3% on average."}, "notes": ["Spin–orbit coupling, which is left out, may change the gap and this spectrum.", "The onsets share the error of HSE06's gap. In our tests on nine magnetic oxides of copper, HSE06's gap was always wider than the measured one, by 1.4 eV on average.", "The remaining notes are on the crystal's structure and ground state.", "r²SCAN can choose the wrong magnetic order, or give one to a crystal that really has none."], "caution": "Some of these results are doubtful; see the notes after them.", "structure": {"cell": {"a": 8.783, "b": 6.163, "c": 15.288, "beta": 106.54}, "sites": [["Cu", "4e", 0.0669, 0.1461, 0.4333], ["Cu", "4e", 0.2859, 0.1121, 0.8363], ["In", "4e", 0.2971, 0.6111, 0.8483], ["In", "4e", 0.3755, 0.1202, 0.0455], ["V", "4e", 0.0695, 0.152, 0.1474], ["V", "4e", 0.323, 0.6259, 0.1464], ["O", "4e", 0.0285, 0.0754, 0.8509], ["O", "4e", 0.056, 0.6277, 0.8571], ["O", "4e", 0.1381, 0.1557, 0.0518], ["O", "4e", 0.1492, 0.6165, 0.0634], ["O", "4e", 0.231, 0.1522, 0.2472], ["O", "4e", 0.2803, 0.6241, 0.2511], ["O", "4e", 0.2857, 0.1695, 0.4295], ["O", "4e", 0.3712, 0.6054, 0.4334], ["O", "4e", 0.4177, 0.6396, 0.6415], ["O", "4e", 0.4467, 0.0893, 0.6335]], "relaxed_in": "r²SCAN", "starting_structure": "a calculated one from the Materials Project"}, "values": {"refractive_index_at_long_wavelengths": 2.04, "electronic_permittivity": 4.16, "refractive_index_at_589_nm": 2.09, "refractive_index_at_589_nm_by_polarisation": {"at 3° from c": 2.07, "nearly perpendicular to the bc plane": 2.1, "along b": 2.11}, "birefringence_at_long_wavelengths": 0.04, "birefringence_at_589_nm": 0.041, "abbe_number": 26, "onset_of_direct_absorption_at_1_per_μm_eV": 3.54, "onset_above_band_gap_eV": 0.06, "onset_of_direct_absorption_at_10_per_μm_eV": 4.45, "direct_absorption_at_589_nm_per_μm": 0, "efficiency_of_an_ideal_solar_cell_0.5_μm_thick_by_direct_absorption_percent": 1.0}, "ground_state": {"method": "r²SCAN", "program": "dft", "energy_above_hull_meV_per_atom": 9, "magnetic_order": "antiferromagnetic"}, "notes_on_the_results": {"notes": ["Every transition is moved up by 2.25 eV, which makes the least direct gap 3.49 eV, as in HSE06. That is also its band gap, to within 0.02 eV.", "The transition across r²SCAN's least direct gap, at Γ, is forbidden or nearly so: its Kane energy 2|p|²/m is under 0.01 eV. The first transition at that point whose mean Kane energy is 1 eV or more lies 2.87 eV higher.", "Some polarisation reaches 1 per μm at 3.50 eV, and at 3.63 eV all of them do, a spread of 0.13 eV. The first polarisation lies along c and the last at 8° from a, 83° apart.", "Up to 10 eV, the mean ε₂, smoothed by 0.1 eV, has peaks of 0.34 at 3.6 eV, 0.97 at 4.5 eV and 5.2 at 7.2 eV.", "The shift exceeds the gap that it corrects, so the strength of the absorption near the edge is uncertain. Where that absorption is strong, the index is uncertain too, even at long wavelengths. In a magnet one shift for all transitions is crude, and those within an ion's own shell, which colour many such crystals, are missing.", "The remaining notes are on the crystal's structure and ground state.", "Without a U, the gap in r²SCAN of a compound with moments on an open d shell can be several times too narrow."]}, "run_times": {"this_property": ["HSE06 single point with band energies (64 atoms, 9 k-points, bands at 2 k-points, spin-polarised): 1.8 min on 32 vCPUs (AMD EPYC).", "r²SCAN single point with independent-particle optics (64 atoms, 48 k-points, 24-point k-mesh for the optics, 516 bands, k·p interpolation between the k-points, spin-polarised): 6.5 min on 16 vCPUs (AMD EPYC).", "r²SCAN single point with independent-particle optics (64 atoms, 48 k-points, 1 k-point for the optics, 119 empty bands, spin-polarised): 9.2 min on 16 vCPUs (AMD EPYC).", "Together these used 5.2 vCPU-hours."]}}